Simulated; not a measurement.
{"formula": "LaPd2As2", "space_group": "I4/mmm", "property": "the elastic constants, and the bulk, shear and Young's moduli, in a hybrid", "method": {"name": "small strains in a hybrid, starting from the crystal as relaxed in HSEsol", "program": "dft", "run_in": "HSEsol", "as_run": ["The DFT code strained the relaxed crystal in HSEsol. Its stresses are corrected for a coarse k-mesh by runs of r²SCAN. r²SCAN has next to no gap there, so a second coarse mesh checks that correction."], "in_general": "The crystal is strained slightly along each independent direction, in the hybrid that relaxed it and its own magnetic order. Each cell's atoms are relaxed on a coarse k-mesh, and r²SCAN's change of stress on a fine one corrects for that, except in a magnetic or correlated insulator, or where a strain nearly closes r²SCAN's gap. The moduli are Hill's means at 0 K. The DFT code relaxes the crystal and each strained cell's atoms, and gives the stresses. Our own scripts combine them and fit the constants.", "caveats": ["Those differ slightly, which adds to the error of any difference between the runs, and can by itself fail a check."]}, "structure": {"cell": {"a": 4.301, "c": 10.193}, "sites": [["La", "2a", 0, 0, 0], ["Pd", "4d", 0, 0.5, 0.25], ["As", "4e", 0, 0, 0.3786]], "relaxed_in": "HSEsol", "starting_structure": "a calculated one from the Materials Project"}, "values": {"bulk_modulus_in_GPa": 124, "shear_modulus_in_GPa": 51, "Young's_modulus_in_GPa": 135}, "notes_on_the_results": {"notes": ["The DFT code strained the relaxed crystal in HSEsol. Its stresses are corrected for a coarse k-mesh by runs of r²SCAN. r²SCAN has next to no gap there, so a second coarse mesh checks that correction.", "Elastic constants in GPa (atoms relaxed under strains of about 2%, x along a and y in the plane of a and b): C₁₁ = 193, C₁₂ = 64.5, C₁₃ = 106, C₃₃ = 189, C₄₄ = 66.6, C₆₆ = 35.3.", "A polycrystal, by Hill's mean: bulk modulus 124 GPa, shear modulus 51.2 GPa, Young's modulus 135 GPa, Poisson's ratio 0.32.", "With 243 k-points on the coarse mesh in place of 147, the bulk and shear moduli are 125 and 51.4 GPa, and single strains' stiffnesses move by up to 3%.", "Held at HSEsol's lattice and not its own, and with its atoms relaxed, r²SCAN gives a bulk modulus of 135 GPa and a shear modulus of 46.6 GPa."], "on_the_method": {"caveats": ["With 243 k-points on the coarse mesh in place of 147, the bulk and shear moduli are 125 and 51.4 GPa, and single strains' stiffnesses move by up to 3%."]}}, "run_times": {"this_calculation": ["r²SCAN relaxation in a fixed cell for the elastic constants, 5 runs (5 atoms, 16×16×16 k-mesh): from 25 s (3 steps) to 2.0 min (7 steps) on 16 vCPUs (AMD EPYC), summing to 5.3 min.", "HSEsol relaxation in a fixed cell for the elastic constants, 4 runs (5 atoms, 147 k-points): from 62 s (4 steps) to 1.8 h (5 steps) on 16 vCPUs (AMD EPYC), summing to 1.9 h.", "r²SCAN single point for the elastic constants, 8 runs (5 atoms): from 5 s (147 k-points) to 6 s (243 k-points) on 4 vCPUs (AMD EPYC), summing to 42 s.", "r²SCAN single point for the elastic constants, 4 runs (5 atoms, 16×16×16 k-mesh): 12 to 36 s each on 16 vCPUs, summing to 89 s.", "HSEsol single point for the elastic constants, 4 runs (5 atoms, 243 k-points): 58 s to 4.1 min each on 16 vCPUs, summing to 8.1 min.", "Together these used 34 vCPU-hours."]}}